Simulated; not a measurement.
{"subject": "A step of wet etching: the Si–N bond of Si(OSiH₃)₃–NHSiH₃, attacked in water by HF, with 3 further water molecules", "context": "The cluster is a free molecule that stands for one site of silicon oxynitride, with no lattice to hold it. The etchant is met in dilute HF. Clusters and etchants are crossed systematically, so this needn't be a workable etch, and one step's rate isn't a film's etch rate.", "cluster_smiles": "[SiH3]O[Si:1](O[SiH3])(O[SiH3])[NH:2][SiH3]", "etchant_smiles": "[FH:3]", "numbered_atoms": "1 is the centre, 2 leaves it, and 3 or an atom like it attacks. Protons on N, O, S and halogens are free to move, so the names are of the starting forms.", "total_charge": 0, "method": {"search": "A learned potential (OrbMol-v2), with a correction for the solvent that we fitted to DFT, searched at random for the complexes, intermediates and saddles, with protons passing directly or by way of the other molecules. It kept only paths on which the named etchant breaks the named bond, though a water may bind the centre too, and which leave the cluster's other bonds whole. So an attack by another of the molecules, on another bond or on a capping group may be faster. Most of that search ran on a quicker network that we taught to copy the potential, which then refined the lowest. All structures are closed shells, so no path by way of radicals, or of the solid's own electrons and holes, was searched.", "structures_and_vibrations": "B3LYP-D4 in PySCF, in a C-PCM continuum of water with SMD's radii (but at least 2 Å for metals), then converged the lowest candidates, followed each saddle downhill to both its ends by relaxations in short steps, and gave the vibrations, by differences of its forces. Its basis is def2-SVP on H to F, and def2-TZVP on heavier atoms without the main groups' f functions, with diffuse functions on N, chalcogens and halogens. Every structure, vibration and energy here is from DFT or beyond. ", "energies": "Final energies are single points by PySCF, in the def2-TZVPD basis with density fitting, in SMD's continuum of water at 25 °C, with SMD18's radii for Br and I and at least 2 Å for each metal. Elements past Kr have def2's scalar-relativistic core potentials, and there is no other relativity, no spin–orbit coupling and no counterpoise correction. The second continuum is C-PCM, with 1.2 times the van der Waals radii (1.32 Å for H, and at least 2.4 Å for metals) and no surface tensions. The values in a vacuum are on the same structures. There most ions with two or more negative charges don't bind their last electrons, which only the basis holds in. CCSD(T) is a composite estimate of its basis limit in a vacuum, with ωB97M-V's solvation energy added: Hartree–Fock in quadruple zeta, MP2's correlation extrapolated from triple and quadruple zeta (both by PySCF), and Psi4's DLPNO-CCSD(T) less its local MP2 in triple zeta, with its normal cut-offs, but for a tight one on pairs and looser ones on triples. The bases are jun-cc-pV(n+d)Z for H, B to F and Al to Cl, cc-pwCVnZ for the d block, and aug-cc-pwCVnZ less its highest diffuse shell for the heavier p block, with core potentials from Cu on. The d block's outer cores and the heavier p block's d shells are correlated, and other cores are frozen. On 14 small reactions of ours, the local approximation was 0.014 eV (0.6% of their mean size) from canonical CCSD(T) on average, and at most 0.04 eV (3%), and bound every complex a little too weakly.", "charges_and_bond_orders": "Charges, Wiberg's bond orders (both in intrinsic atomic orbitals) and frontier levels are ωB97M-V's in SMD. Atoms are numbered by their lines in that point's own structure, and angles are in degrees.", "free_energies": "A free energy adds to each method's energy the zero-point and thermal terms of a rigid rotor and harmonic oscillator, with Grimme's free-rotor entropy for soft modes, at 1 mol/L. Each state is the lowest arrangement that was found for it, with no symmetry number or entropy of conformers, so values are for one bond. Changes of conformer and of hydrogen bonds, the moves of protons away from an intermediate's centre or within the reactants' and products' complexes, and a metal's uptake of water are all taken to be fast.", "barriers_and_rates": "The barrier is the largest rise in free energy along the path, from the separate reactants, their complex, or any intermediate that is reached before that rise's top. B3LYP-D4, with estimated thermal terms, judges which minima off the path are so reached. But where such a minimum seemed deep enough to raise the barrier, and its way in lay within about 30 kJ/mol of that top, ωB97M-V at 25 °C settles it for all methods. Every method's barrier is along the path that is lowest by ωB97M-V, which needn't be its own lowest. Rates are Eyring's, with no tunnelling or recrossing. The continuum is that of pure water at 25 °C at every temperature, which is a rough stand-in for a hot or concentrated bath, and its own entropy is counted in the energy. Bringing molecules together costs a gas's entropy here, so a barrier from the separate reactants probably grows too fast with temperature, by roughly 15 kJ/mol in 100 K, and these rates give no reliable activation energy."}, "known_errors": "These calculations missed their check against measurements, in every method. On 31 measured rates of molecules in water, ωB97M-V's barriers are 13 kJ/mol (17%) off on average, which is over a hundredfold in rate. It orders 49 of 53 clearly different pairs of molecules' rates rightly, but its differences are about as far off as the measured ones are large. Against 19 etch rates of Si, Ge and their compounds, each taken as one site's barrier, it's 27 kJ/mol (30%) off, and orders only 16 of 21 clear pairs rightly, so it doesn't predict selectivities. Its 22 activation energies are 30 kJ/mol (51%) too low on average. No molecule tested an oxidation, fluoride's attack on Si, or any bond of Si or Ge but Si–O, and nothing tested HfO₂, ZrO₂, a low-k film or any III–V compound but AlN. For Si–N bonds, ωB97M-V's barriers are 38 kJ/mol (40%) too low on average against six etch rates of silicon nitride, and they wrongly make it faster than silica in dilute HF. In our own tests, three new searches in place of the one, with an earlier and less thorough way of following them up, moved 102 barriers by 4 kJ/mol (6%) on average, 13 of them by over 10, and by at most 26. Converging and vibrating the structures again in a triple-zeta basis on every atom moved 21 smaller cases' barriers by 1.2 kJ/mol (1.4%) on average, and by at most 4. The forces leave out the grid's response. Adding it, on a finer grid, moved 34 structures' free energies by 0.3 kJ/mol on average (0.4% of a typical barrier), and by at most 3.", "separate_reactants": {"about": "The zero of every level is the cluster alone at 1 mol/L, and the etchant together with its waters at 1 mol/L, each in the continuum.", "cluster": {"centre": "Si3", "centre's_charge": 1.9, "centre's_neighbours": [{"atoms": "Si3–N2", "group": "NH(Si), which leaves", "length_ang": 1.697, "bond_order": 0.79, "charge": -1.2, "hydrogen_bonds_accepted": 0}, {"atoms": "Si3–O4", "group": "O(Si)", "length_ang": 1.627, "bond_order": 0.72, "charge": -1.01, "hydrogen_bonds_accepted": 0, "angle_from_the_leaving_atom": 106}, {"atoms": "Si3–O6", "group": "O(Si)", "length_ang": 1.635, "bond_order": 0.71, "charge": -1.01, "hydrogen_bonds_accepted": 0, "angle_from_the_leaving_atom": 114}, {"atoms": "Si3–O8", "group": "O(Si)", "length_ang": 1.626, "bond_order": 0.73, "charge": -1.01, "hydrogen_bonds_accepted": 0, "angle_from_the_leaving_atom": 112}], "highest_filled_eV": -9.997, "lowest_empty_eV": 0.778}, "etchant_with_its_waters": {"molecules": "HF + 3 H₂O", "highest_filled_eV": -11.694}}, "mechanism": "associative: the centre takes a new group, and the bond breaks afterwards", "lowest_path_found": [{"point": "the reactants' complex", "molecules": "Si₅H₁₃NO₃ + HF + 3 H₂O", "free_energy_at_25_C_kJ_per_mol": {"ωB97M-V": 30.5, "PBE0-D3(BJ)": 27.4, "r²SCAN-D4": 28.3, "LC-ωPBE-D3(BJ)": 29.4, "ωB97M-V in C-PCM": 35.0}, "energy_without_thermal_terms_by_ωB97M-V_kJ_per_mol": -28.5, "centre": "Si3", "centre's_charge": 1.88, "centre's_neighbours": [{"atoms": "Si3–N8", "group": "NH(Si), which leaves", "length_ang": 1.691, "bond_order": 0.81, "charge": -1.2, "hydrogen_bonds_accepted": 0}, {"atoms": "Si3–O2", "group": "O(Si)", "length_ang": 1.639, "bond_order": 0.7, "charge": -1.0, "hydrogen_bonds_accepted": 1, "angle_from_the_leaving_atom": 113}, {"atoms": "Si3–O4", "group": "O(Si)", "length_ang": 1.64, "bond_order": 0.71, "charge": -1.0, "hydrogen_bonds_accepted": 1, "angle_from_the_leaving_atom": 109}, {"atoms": "Si3–O6", "group": "O(Si)", "length_ang": 1.621, "bond_order": 0.74, "charge": -1.0, "hydrogen_bonds_accepted": 0, "angle_from_the_leaving_atom": 112}]}, {"point": "saddle 1", "what": "Between the two ends of its descents, Si3–F10 forms and H27 moves from F10 to O13.", "unstable_mode_per_cm": "168i", "that_mode_mostly_changes": ["Si3–F10", "F10–H27"], "free_energy_at_25_C_kJ_per_mol": {"ωB97M-V": 57.9, "PBE0-D3(BJ)": 61.0, "r²SCAN-D4": 51.5, "LC-ωPBE-D3(BJ)": 59.8, "ωB97M-V in C-PCM": 66.1}, "energy_without_thermal_terms_by_ωB97M-V_kJ_per_mol": -12.0, "centre": "Si3", "centre's_charge": 1.85, "centre's_neighbours": [{"atoms": "Si3–N8", "group": "NH(Si), which leaves", "length_ang": 1.725, "bond_order": 0.75, "charge": -1.17, "hydrogen_bonds_accepted": 1}, {"atoms": "Si3–O2", "group": "O(Si)", "length_ang": 1.643, "bond_order": 0.71, "charge": -1.0, "hydrogen_bonds_accepted": 0, "angle_from_the_leaving_atom": 121}, {"atoms": "Si3–O4", "group": "O(Si)", "length_ang": 1.646, "bond_order": 0.7, "charge": -1.01, "hydrogen_bonds_accepted": 0, "angle_from_the_leaving_atom": 119}, {"atoms": "Si3–O6", "group": "O(Si)", "length_ang": 1.69, "bond_order": 0.61, "charge": -1.02, "hydrogen_bonds_accepted": 0, "angle_from_the_leaving_atom": 96}, {"atoms": "Si3–F10", "group": "F", "length_ang": 2.148, "bond_order": 0.22, "charge": -0.59, "hydrogen_bonds_accepted": 1, "angle_from_the_leaving_atom": 82}], "other_changing_bonds": [{"atoms": "F10–H27", "length_ang": 1.272, "bond_order": 0.29}, {"atoms": "O13–H27", "length_ang": 1.1, "bond_order": 0.53}]}, {"point": "intermediate 1", "what": "an adduct", "molecules": "Si₅H₁₃NO₃F⁻ + H₃O⁺ + 2 H₂O", "free_energy_at_25_C_kJ_per_mol": {"ωB97M-V": 51.9, "PBE0-D3(BJ)": 54.6, "r²SCAN-D4": 44.0, "LC-ωPBE-D3(BJ)": 54.7, "ωB97M-V in C-PCM": 63.1}, "energy_without_thermal_terms_by_ωB97M-V_kJ_per_mol": -30.9, "centre": "Si3", "centre's_charge": 1.84, "centre's_neighbours": [{"atoms": "Si3–N8", "group": "NH(Si), which leaves", "length_ang": 1.745, "bond_order": 0.73, "charge": -1.16, "hydrogen_bonds_accepted": 1}, {"atoms": "Si3–O2", "group": "O(Si)", "length_ang": 1.779, "bond_order": 0.52, "charge": -0.98, "hydrogen_bonds_accepted": 1, "angle_from_the_leaving_atom": 92}, {"atoms": "Si3–O4", "group": "O(Si)", "length_ang": 1.687, "bond_order": 0.65, "charge": -0.99, "hydrogen_bonds_accepted": 1, "angle_from_the_leaving_atom": 119}, {"atoms": "Si3–O6", "group": "O(Si)", "length_ang": 1.668, "bond_order": 0.67, "charge": -1.0, "hydrogen_bonds_accepted": 0, "angle_from_the_leaving_atom": 124}, {"atoms": "Si3–F10", "group": "F", "length_ang": 1.768, "bond_order": 0.43, "charge": -0.61, "hydrogen_bonds_accepted": 0, "angle_from_the_leaving_atom": 88}]}, {"point": "saddle 2", "what": "Between the two ends of its descents, H32 moves from O13 to N8.", "unstable_mode_per_cm": "741i", "that_mode_mostly_changes": ["N8–H32", "O13–H32"], "free_energy_at_25_C_kJ_per_mol": {"ωB97M-V": 52.4, "PBE0-D3(BJ)": 51.4, "r²SCAN-D4": 42.1, "LC-ωPBE-D3(BJ)": 51.2, "ωB97M-V in C-PCM": 61.2}, "energy_without_thermal_terms_by_ωB97M-V_kJ_per_mol": -21.6, "centre": "Si3", "centre's_charge": 1.86, "centre's_neighbours": [{"atoms": "Si3–N8", "group": "NH(Si), which leaves", "length_ang": 1.8, "bond_order": 0.64, "charge": -1.08, "hydrogen_bonds_accepted": 1}, {"atoms": "Si3–O2", "group": "O(Si)", "length_ang": 1.664, "bond_order": 0.69, "charge": -1.0, "hydrogen_bonds_accepted": 0, "angle_from_the_leaving_atom": 123}, {"atoms": "Si3–O4", "group": "O(Si)", "length_ang": 1.771, "bond_order": 0.51, "charge": -1.01, "hydrogen_bonds_accepted": 1, "angle_from_the_leaving_atom": 88}, {"atoms": "Si3–O6", "group": "O(Si)", "length_ang": 1.679, "bond_order": 0.66, "charge": -0.99, "hydrogen_bonds_accepted": 1, "angle_from_the_leaving_atom": 118}, {"atoms": "Si3–F10", "group": "F", "length_ang": 1.728, "bond_order": 0.48, "charge": -0.64, "hydrogen_bonds_accepted": 0, "angle_from_the_leaving_atom": 88}], "other_changing_bonds": [{"atoms": "N8–H32", "length_ang": 1.374, "bond_order": 0.35}, {"atoms": "O13–H32", "length_ang": 1.165, "bond_order": 0.48}]}, {"point": "intermediate 2", "what": "an adduct", "molecules": "Si₅H₁₄NO₃F + 3 H₂O", "free_energy_at_25_C_kJ_per_mol": {"ωB97M-V": -3.1, "PBE0-D3(BJ)": 5.0, "r²SCAN-D4": -1.5, "LC-ωPBE-D3(BJ)": -0.1, "ωB97M-V in C-PCM": 0.8}, "energy_without_thermal_terms_by_ωB97M-V_kJ_per_mol": -71.4, "centre": "Si3", "centre's_charge": 1.88, "centre's_neighbours": [{"atoms": "Si3–N8", "group": "NH₂(Si), which leaves", "length_ang": 1.951, "bond_order": 0.44, "charge": -0.94, "hydrogen_bonds_accepted": 0}, {"atoms": "Si3–O2", "group": "O(Si)", "length_ang": 1.657, "bond_order": 0.68, "charge": -1.01, "hydrogen_bonds_accepted": 0, "angle_from_the_leaving_atom": 87}, {"atoms": "Si3–O4", "group": "O(Si)", "length_ang": 1.652, "bond_order": 0.7, "charge": -1.01, "hydrogen_bonds_accepted": 0, "angle_from_the_leaving_atom": 89}, {"atoms": "Si3–O6", "group": "O(Si)", "length_ang": 1.668, "bond_order": 0.67, "charge": -1.0, "hydrogen_bonds_accepted": 1, "angle_from_the_leaving_atom": 89}, {"atoms": "Si3–F10", "group": "F", "length_ang": 1.725, "bond_order": 0.49, "charge": -0.61, "hydrogen_bonds_accepted": 0, "angle_from_the_leaving_atom": 178}], "imaginary_modes_counted_as_real_per_cm": ["7i"]}, {"point": "saddle 3", "what": "Between the two ends of its descents, Si3–N8 breaks.", "unstable_mode_per_cm": "188i", "that_mode_mostly_changes": ["Si3–N8"], "free_energy_at_25_C_kJ_per_mol": {"ωB97M-V": 14.4, "PBE0-D3(BJ)": 26.1, "r²SCAN-D4": 17.8, "LC-ωPBE-D3(BJ)": 20.6, "ωB97M-V in C-PCM": 16.9}, "energy_without_thermal_terms_by_ωB97M-V_kJ_per_mol": -49.1, "centre": "Si3", "centre's_charge": 1.94, "centre's_neighbours": [{"atoms": "Si3–N8", "group": "NH₂(Si), which leaves", "length_ang": 2.462, "bond_order": 0.19, "charge": -0.99, "hydrogen_bonds_accepted": 0}, {"atoms": "Si3–O2", "group": "O(Si)", "length_ang": 1.612, "bond_order": 0.74, "charge": -1.0, "hydrogen_bonds_accepted": 0, "angle_from_the_leaving_atom": 83}, {"atoms": "Si3–O4", "group": "O(Si)", "length_ang": 1.614, "bond_order": 0.74, "charge": -1.0, "hydrogen_bonds_accepted": 0, "angle_from_the_leaving_atom": 85}, {"atoms": "Si3–O6", "group": "O(Si)", "length_ang": 1.619, "bond_order": 0.72, "charge": -1.0, "hydrogen_bonds_accepted": 0, "angle_from_the_leaving_atom": 79}, {"atoms": "Si3–F10", "group": "F", "length_ang": 1.666, "bond_order": 0.54, "charge": -0.59, "hydrogen_bonds_accepted": 1, "angle_from_the_leaving_atom": 176}]}, {"point": "the products' complex", "molecules": "Si₄H₁₀O₄F⁻ + SiH₆N⁺ + 2 H₂O", "free_energy_at_25_C_kJ_per_mol": {"ωB97M-V": -10.7, "PBE0-D3(BJ)": -2.7, "r²SCAN-D4": -13.5, "LC-ωPBE-D3(BJ)": -6.8, "ωB97M-V in C-PCM": -10.3}, "energy_without_thermal_terms_by_ωB97M-V_kJ_per_mol": -88.7, "centre": "Si3", "centre's_charge": 1.89, "centre's_neighbours": [{"atoms": "Si3–N8", "group": "NH₃(Si), which leaves", "length_ang": 3.723, "bond_order": 0, "charge": -0.8, "hydrogen_bonds_accepted": 0}, {"atoms": "Si3–O2", "group": "O(Si)", "length_ang": 1.673, "bond_order": 0.66, "charge": -1.01, "hydrogen_bonds_accepted": 0}, {"atoms": "Si3–O4", "group": "O(Si)", "length_ang": 1.746, "bond_order": 0.54, "charge": -1.01, "hydrogen_bonds_accepted": 1}, {"atoms": "Si3–O6", "group": "O(Si)", "length_ang": 1.67, "bond_order": 0.67, "charge": -1.01, "hydrogen_bonds_accepted": 0}, {"atoms": "Si3–F10", "group": "F", "length_ang": 1.763, "bond_order": 0.46, "charge": -0.63, "hydrogen_bonds_accepted": 0}, {"atoms": "Si3–O13", "group": "OH", "length_ang": 1.684, "bond_order": 0.68, "charge": -0.87, "hydrogen_bonds_accepted": 1}]}], "barrier": {"at_25_C_kJ_per_mol": {"ωB97M-V": 57.9, "PBE0-D3(BJ)": 61.0, "r²SCAN-D4": 51.5, "LC-ωPBE-D3(BJ)": 59.8, "ωB97M-V in C-PCM": 66.1}, "range_over_the_methods_kJ_per_mol": 14.6, "that_range_as_percent_of_ωB97M-V's_barrier": 25, "by_ωB97M-V_it_runs": "from the separate reactants to saddle 1", "its_parts_by_ωB97M-V_kJ_per_mol": {"energy_in_a_vacuum": -6.9, "the_continuum": -5.1, "zero_point_energy": 9.3, "thermal_enthalpy": -4.5, "minus_T_times_entropy": 65.1}, "the_same_rise_by_the_structures'_B3LYP-D4_kJ_per_mol": 66.0}, "rates": [{"celsius": 25, "barrier_by_ωB97M-V_kJ_per_mol": 57.9, "log10_of_the_rate_per_second_with_1_mol_per_L_of_etchant": {"ωB97M-V": 2.7, "PBE0-D3(BJ)": 2.1, "r²SCAN-D4": 3.8, "LC-ωPBE-D3(BJ)": 2.3, "ωB97M-V in C-PCM": 1.2}, "log10_of_the_dilute_rate_constant_from_the_separate_reactants_by_ωB97M-V_L_per_mol_s": 2.7}, {"celsius": 80, "barrier_by_ωB97M-V_kJ_per_mol": 69.6, "log10_of_the_rate_per_second_with_1_mol_per_L_of_etchant": {"ωB97M-V": 2.6, "PBE0-D3(BJ)": 2.1, "r²SCAN-D4": 3.5, "LC-ωPBE-D3(BJ)": 2.3, "ωB97M-V in C-PCM": 1.4}}], "another_path": {"mechanism": "associative: the centre takes a new group, and the bond breaks afterwards", "points": ["the reactants' complex", {"point": "saddle 4", "what": "Between the two ends of its descents, Si3–F10 forms.", "unstable_mode_per_cm": "120i", "that_mode_mostly_changes": ["Si3–F10"], "free_energy_at_25_C_kJ_per_mol": {"ωB97M-V": 60.5, "PBE0-D3(BJ)": 68.0, "r²SCAN-D4": 58.9, "LC-ωPBE-D3(BJ)": 64.0, "ωB97M-V in C-PCM": 70.1}, "energy_without_thermal_terms_by_ωB97M-V_kJ_per_mol": -14.5, "centre": "Si3", "centre's_charge": 1.89, "centre's_neighbours": [{"atoms": "Si3–N8", "group": "NH₂(Si), which leaves", "length_ang": 1.811, "bond_order": 0.58, "charge": -0.97, "hydrogen_bonds_accepted": 0}, {"atoms": "Si3–O2", "group": "O(Si)", "length_ang": 1.613, "bond_order": 0.77, "charge": -0.99, "hydrogen_bonds_accepted": 0, "angle_from_the_leaving_atom": 114}, {"atoms": "Si3–O4", "group": "O(Si)", "length_ang": 1.648, "bond_order": 0.67, "charge": -1.02, "hydrogen_bonds_accepted": 0, "angle_from_the_leaving_atom": 97}, {"atoms": "Si3–O6", "group": "O(Si)", "length_ang": 1.615, "bond_order": 0.77, "charge": -0.99, "hydrogen_bonds_accepted": 0, "angle_from_the_leaving_atom": 115}, {"atoms": "Si3–F10", "group": "F", "length_ang": 2.36, "bond_order": 0.15, "charge": -0.67, "hydrogen_bonds_accepted": 2, "angle_from_the_leaving_atom": 78}]}, "intermediate 2", "saddle 3", "the products' complex"], "barrier_at_25_C_kJ_per_mol": {"ωB97M-V": 60.5, "PBE0-D3(BJ)": 68.0, "r²SCAN-D4": 58.9, "LC-ωPBE-D3(BJ)": 64.0, "ωB97M-V in C-PCM": 70.1}}, "net_reaction": {"about": "That bond's reaction with the neutral reagent, between separate molecules in the continuum with no explicit water, each at 1 mol/L but for water, which is pure. Against eight measured equilibria, ωB97M-V's net reactions are 28 kJ/mol (109%) too favourable for the four in which HF replaces a borate's OH, and 6 (47%) off on average for the rest. Against the NBS tables (Wagman et al., J. Phys. Chem. Ref. Data 11, Suppl. 2, 1982), ωB97M-V in SMD hydrates a lone HF 14 kJ/mol (43%) too weakly, and a water 4 kJ/mol (16%) too strongly, which by itself makes the side with HF too high.", "smiles": "F + [SiH3]N[Si](O[SiH3])(O[SiH3])O[SiH3] >> F[Si](O[SiH3])(O[SiH3])O[SiH3] + N[SiH3]", "free_energy_at_25_C_kJ_per_mol": {"ωB97M-V": -66.6, "PBE0-D3(BJ)": -61.6, "r²SCAN-D4": -71.6, "LC-ωPBE-D3(BJ)": -59.2, "CCSD(T)": -68.1, "ωB97M-V in C-PCM": -69.0}, "energy_without_thermal_terms_by_ωB97M-V_kJ_per_mol": -57.2}, "other_saddles_or_held_points": {"about": "These are the structures' own B3LYP-D4 energies, with no thermal terms, above the reactants' complex. None is on the paths above.", "list": [{"between": ["intermediate 2", "an adduct"], "is_a_saddle": true, "energy_kJ_per_mol": 15.7, "changing_bonds_ang": ["Si–O 2.93"]}, {"between": ["the reactants' complex", "an adduct"], "is_a_saddle": true, "energy_kJ_per_mol": 40.1, "changing_bonds_ang": ["Si–O 2.37"]}, {"between": ["an adduct", "an adduct"], "is_a_saddle": true, "energy_kJ_per_mol": 51.7, "changing_bonds_ang": ["Si–F 2.27", "F–H 1.11", "O–H 1.24"]}]}, "starts_in_the_search": 9038, "series": ["Si–NHSiH₃, with NH₂ or OSiH₃ on the centre, in which what changes is the number of OSiH₃ groups on the centre", "Si(OSiH₃)₃–NHSiH₃ with each etchant"], "structures_ang": {"the separate cluster": ["Si -1.515 -2.627 -0.269", "N -1.395 -1.097 0.542", "Si -0.470 0.241 0.056", "O 0.039 -0.096 -1.452", "Si 1.338 -0.160 -2.464", "O 0.831 0.514 1.007", "Si 1.923 -0.288 1.950", "O -1.337 1.615 0.076", "Si -1.200 3.212 0.478", "H -2.203 -3.566 0.648", "H -2.288 -2.540 -1.535", "H -0.168 -3.153 -0.604", "H -1.940 -1.002 1.400", "H 2.587 -0.250 -1.671", "H 1.365 1.059 -3.306", "H 1.194 -1.359 -3.321", "H 3.128 0.563 2.068", "H 1.342 -0.527 3.292", "H 2.277 -1.586 1.326", "H -1.020 3.349 1.943", "H -0.039 3.812 -0.222", "H -2.448 3.885 0.057"], "the reactants' complex": ["Si -1.278 -2.611 -1.089", "O -0.950 -1.155 -0.354", "Si -0.009 0.150 -0.667", "O 1.535 -0.321 -0.378", "Si 3.059 0.283 -0.659", "O -0.202 0.496 -2.239", "Si -0.116 1.594 -3.465", "N -0.387 1.475 0.313", "Si -1.688 2.611 0.185", "F 1.067 1.259 2.889", "O 1.420 -2.531 1.453", "O -2.320 -0.878 2.142", "O 0.168 -0.934 3.262", "H -0.042 -3.145 -1.705", "H -1.777 -3.526 -0.041", "H -2.313 -2.410 -2.129", "H 3.999 -0.855 -0.582", "H 3.094 0.904 -2.004", "H 3.387 1.294 0.372", "H 0.901 1.137 -4.438", "H -1.441 1.676 -4.119", "H 0.264 2.921 -2.923", "H 0.140 1.511 1.196", "H -1.198 3.996 0.390", "H -2.267 2.480 -1.174", "H -2.758 2.352 1.185", "H 0.687 0.309 3.059", "H 2.301 -2.842 1.710", "H 1.578 -1.859 0.761", "H -1.978 -0.888 1.226", "H -2.752 -0.016 2.239", "H 0.641 -1.561 2.654", "H -0.768 -0.915 2.932"], "saddle 1": ["Si -2.019 2.133 2.055", "O -0.648 1.250 1.828", "Si 0.084 0.422 0.611", "O -0.660 -0.991 0.212", "Si -0.270 -2.584 0.345", "O 1.403 -0.187 1.475", "Si 1.851 -0.253 3.049", "N 1.016 1.234 -0.592", "Si 2.701 1.627 -0.389", "F -1.533 1.253 -0.534", "O 1.135 -0.738 -2.746", "O -1.360 -1.639 -3.186", "O -2.913 -0.220 -1.779", "H -3.241 1.353 1.747", "H -2.040 2.479 3.499", "H -2.005 3.394 1.278", "H 0.985 -2.887 -0.386", "H -0.107 -2.974 1.767", "H -1.384 -3.359 -0.247", "H 0.809 -0.909 3.879", "H 3.101 -1.049 3.130", "H 2.110 1.102 3.597", "H 0.492 1.858 -1.204", "H 3.050 2.567 -1.485", "H 3.559 0.424 -0.509", "H 3.004 2.289 0.905", "H -2.276 0.449 -1.181", "H 1.697 -1.459 -2.422", "H 1.096 -0.096 -1.998", "H -1.534 -1.548 -4.136", "H -0.426 -1.316 -3.048", "H -3.384 -0.813 -1.169", "H -2.293 -0.813 -2.368"], "intermediate 1": ["Si 1.955 -1.817 1.513", "O 1.209 -0.496 0.857", "Si -0.444 -0.435 0.201", "O 0.128 -0.116 -1.353", "Si -0.748 0.251 -2.714", "O -0.664 -2.037 0.608", "Si -1.882 -3.133 0.485", "N -0.872 0.895 1.246", "Si -2.495 1.443 1.551", "F -2.092 -0.375 -0.436", "O 2.611 1.545 0.339", "O 0.593 3.131 0.103", "O 2.840 0.306 -1.890", "H 1.282 -2.295 2.745", "H 3.321 -1.359 1.880", "H 2.088 -2.936 0.551", "H -1.579 1.462 -2.526", "H 0.263 0.534 -3.763", "H -1.585 -0.883 -3.165", "H -2.264 -3.366 -0.929", "H -3.078 -2.705 1.252", "H -1.376 -4.403 1.059", "H -0.222 1.051 2.017", "H -3.072 2.149 0.382", "H -3.434 0.371 1.967", "H -2.402 2.416 2.672", "H 2.054 0.726 0.665", "H 1.909 2.279 0.210", "H 2.865 1.225 -0.595", "H -0.043 2.434 0.401", "H 0.361 3.312 -0.821", "H 2.880 0.776 -2.737", "H 1.894 0.050 -1.774"], "saddle 2": ["Si 2.061 -2.358 -2.169", "O 1.513 -1.057 -1.323", "Si 0.230 -0.751 -0.308", "O 0.759 0.927 -0.113", "Si 1.882 1.780 -0.959", "O -1.237 -0.294 -0.985", "Si -1.726 0.789 -2.129", "N 0.321 -0.929 1.481", "Si 1.685 -0.199 2.354", "F -0.270 -2.404 -0.389", "O -3.369 -1.130 0.679", "O -1.118 2.411 1.288", "O -1.800 0.126 2.392", "H 1.038 -2.852 -3.123", "H 2.463 -3.461 -1.263", "H 3.249 -1.904 -2.930", "H 1.793 3.185 -0.487", "H 1.609 1.761 -2.418", "H 3.265 1.297 -0.722", "H -1.075 0.482 -3.426", "H -3.195 0.642 -2.258", "H -1.404 2.184 -1.750", "H 0.204 -1.911 1.748", "H 1.366 1.191 2.740", "H 1.868 -1.013 3.581", "H 2.930 -0.240 1.558", "H -2.729 -0.963 -0.047", "H -4.196 -0.711 0.392", "H -2.533 -0.290 1.844", "H -0.394 1.973 0.776", "H -1.693 1.075 2.065", "H -0.826 -0.376 1.998", "H -0.670 3.015 1.899"], "intermediate 2": ["Si 3.298 0.794 1.045", "O 1.848 0.704 0.263", "Si 0.789 -0.500 -0.156", "O 0.930 -1.295 -1.597", "Si 1.730 -2.640 -2.119", "O -0.542 -0.820 0.796", "Si -0.666 -1.544 2.287", "N -0.238 0.885 -1.069", "Si 0.719 2.021 -2.088", "F 1.730 -1.682 0.676", "O -3.091 -0.808 -0.419", "O -3.871 1.256 1.214", "O -1.426 2.494 1.012", "H 4.316 -0.048 0.373", "H 3.724 2.212 0.992", "H 3.164 0.376 2.461", "H 3.190 -2.509 -1.897", "H 1.467 -2.757 -3.572", "H 1.232 -3.857 -1.435", "H -2.043 -1.274 2.760", "H -0.460 -3.008 2.192", "H 0.311 -0.953 3.230", "H -0.719 1.444 -0.331", "H -0.173 2.494 -3.170", "H 1.879 1.315 -2.663", "H 1.131 3.152 -1.236", "H -0.986 0.447 -1.618", "H -2.190 -0.885 -0.041", "H -3.502 -1.673 -0.269", "H -3.706 0.493 0.607", "H -4.579 1.768 0.795", "H -2.317 2.085 1.139", "H -0.948 2.313 1.835"], "saddle 3": ["Si 0.891 -2.258 -1.600", "O 1.029 -0.851 -0.776", "Si 1.000 0.231 0.419", "O 1.709 -0.153 1.818", "Si 2.087 -1.108 3.096", "O -0.206 1.309 0.476", "Si -0.842 2.776 0.103", "N -0.860 -1.168 1.223", "Si -1.734 -0.417 2.541", "F 2.189 1.234 -0.177", "O -2.327 -0.759 -1.337", "O -0.972 0.943 -3.030", "O 1.735 1.494 -2.943", "H 2.240 -2.853 -1.752", "H 0.020 -3.208 -0.869", "H 0.320 -1.980 -2.936", "H 1.005 -2.091 3.348", "H 2.263 -0.246 4.287", "H 3.347 -1.831 2.806", "H -0.018 3.460 -0.921", "H -2.217 2.582 -0.408", "H -0.885 3.599 1.335", "H -0.544 -2.122 1.408", "H -0.790 0.273 3.452", "H -2.687 0.564 1.975", "H -2.487 -1.417 3.344", "H -1.406 -1.179 0.349", "H -1.814 -0.153 -1.924", "H -2.570 -1.505 -1.903", "H -1.420 1.793 -3.151", "H -0.010 1.161 -2.978", "H 2.031 1.493 -2.013", "H 1.922 2.389 -3.264"], "the products' complex": ["Si -3.324 0.467 0.576", "O -1.796 -0.034 0.223", "Si -0.421 -0.198 1.161", "O 0.399 -1.019 -0.143", "Si 1.343 -2.357 -0.142", "O -0.256 -1.523 2.164", "Si -0.642 -1.851 3.727", "N -0.030 0.284 -2.510", "Si -1.021 1.802 -2.357", "F -1.223 0.674 2.466", "O 3.132 0.875 -0.161", "O 2.663 0.921 -2.831", "O 0.752 1.009 1.128", "H -4.162 0.156 -0.608", "H -3.383 1.930 0.818", "H -3.882 -0.252 1.747", "H 0.560 -3.601 0.075", "H 2.420 -2.293 0.879", "H 1.974 -2.441 -1.485", "H -0.180 -3.235 4.001", "H 0.043 -0.930 4.669", "H -2.106 -1.787 3.958", "H -0.382 -0.351 -3.238", "H -2.438 1.408 -2.313", "H -0.561 2.480 -1.135", "H -0.717 2.587 -3.570", "H 0.973 0.512 -2.749", "H 2.882 0.961 -1.863", "H 2.268 0.937 0.322", "H 2.800 1.822 -3.161", "H 0.030 -0.268 -1.609", "H 0.615 1.715 1.775", "H 3.670 1.602 0.185"], "saddle 4": ["Si 0.221 -0.573 -3.281", "O 1.033 -0.236 -1.877", "Si 0.798 0.336 -0.387", "O 2.328 0.650 0.138", "Si 3.240 1.920 0.658", "O 0.057 1.755 -0.166", "Si -1.321 2.595 -0.531", "N 0.403 -0.946 0.829", "Si 1.785 -1.674 1.767", "F -1.412 -0.244 -0.979", "O -1.440 0.005 2.658", "O -3.362 -0.387 0.767", "O -1.350 -2.822 -0.509", "H -0.518 -1.850 -3.184", "H 1.277 -0.718 -4.313", "H -0.676 0.535 -3.669", "H 3.339 2.950 -0.405", "H 4.588 1.396 0.976", "H 2.641 2.523 1.872", "H -0.996 4.015 -0.247", "H -1.674 2.464 -1.960", "H -2.443 2.187 0.336", "H -0.148 -1.713 0.382", "H 2.790 -2.156 0.803", "H 2.299 -0.648 2.689", "H 1.176 -2.798 2.509", "H -2.668 -0.323 0.057", "H -1.358 0.959 2.811", "H -0.283 -0.537 1.534", "H -3.635 -1.317 0.770", "H -2.230 -0.096 2.066", "H -0.937 -3.328 -1.225", "H -1.521 -1.926 -0.889"]}, "run_times": ["search by a learned potential (OrbMol-v2) plus a model of solvation (33 atoms): 1,031 s on 32 vCPUs (AMD EPYC).", "convergence of saddles, with the descents to their ends, by B3LYP-D4 in C-PCM water, in PySCF, 8 runs (33 atoms): 613 to 1,532 s each on 16 vCPUs (AMD EPYC, Intel Xeon).", "relaxation of the lowest candidates by B3LYP-D4 in C-PCM water, in PySCF, 4 runs (33 atoms): 592 to 689 s each on 16 vCPUs (AMD EPYC).", "vibrations by B3LYP-D4 in C-PCM water, in PySCF, 8 runs (33 atoms): 1,055 to 2,115 s each on 32 vCPUs (AMD EPYC, Intel Xeon).", "search by a learned potential (OrbMol-v2) plus a model of solvation, 3 runs (11 to 22 atoms): 192 to 442 s each on 16 vCPUs (AMD EPYC).", "relaxation of the lowest candidates by B3LYP-D4 in C-PCM water, in PySCF, 2 runs (17 to 22 atoms): 213 to 299 s each on 8 vCPUs (AMD EPYC).", "vibrations by B3LYP-D4 in C-PCM water, in PySCF, 2 runs (17 to 22 atoms): 227 to 541 s each on 16 vCPUs (AMD EPYC).", "relaxation of the lowest candidates by B3LYP-D4 in C-PCM water, in PySCF, 3 runs (2 to 11 atoms): 12 to 117 s each on 4 vCPUs (AMD EPYC).", "vibrations by B3LYP-D4 in C-PCM water, in PySCF, 3 runs (2 to 11 atoms): 7 to 113 s each on 4 vCPUs (AMD EPYC).", "search by a learned potential (OrbMol-v2) plus a model of solvation, 2 runs (2 to 7 atoms): 11 to 22 s each on 4 vCPUs (AMD EPYC).", "def2-TZVPD single points in PySCF, in four functionals in SMD water, and in ωB97M-V also in C-PCM and a vacuum, 8 runs (33 atoms): 678 to 1,196 s each on 8 vCPUs (AMD EPYC, Intel Xeon).", "def2-TZVPD single points in PySCF, in four functionals in SMD water, and in ωB97M-V also in C-PCM and a vacuum, 5 runs (2 to 22 atoms): 11 to 565 s each on 4 vCPUs (AMD EPYC, Intel Xeon)."]}